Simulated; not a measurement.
{"series": "on bare amorphous InGaZnO₄: MMe₃ dissociates at its bond to Me", "what_changes": "the central atom M", "about": "These values are gathered from the members' own records, and the series may have further members that aren't given here. A pair of members is compared in the methods that have both. The methods disagree on it if two put it in opposite orders, each by more than any stated margin, and it's otherwise too close to tell if one is within that margin. Signs are counted likewise. A percentage is null where the mean size is within the margin. Agreement between methods doesn't show that they're right.", "quantities": [{"quantity": "the adsorption energy, in eV", "methods_and_checks": ["Plane-wave PAW DFT on slabs in VASP 6.6.1, with no zero-point terms. A learned potential proposed the structures, r²SCAN+rVV10 converged them, and any other method is a single point on those. This sort of step missed our check against measurements. Against 2 measured activation energies of water's and methanol's sticking on Si(001), with zero-point terms added, r²SCAN+rVV10 was off by 0.45 eV on average (123% of their mean size), and too low in each. On the same structures the error was 0.27 eV (74%) in HSE06-D3(BJ), 0.33 eV (92%) in rev-vdW-DF2, 0.15 eV (40%) in RPBE. An apparent activation energy of sticking is only a rough measure of the saddle's energy from the gas. No precursor was checked. These checks, and any counts of repeated searches, are from calculations in our DFT code, another code. On our DFT code's structures for 81 cases, VASP's barriers and energies differed from that code's by a mean 0.016 eV in r²SCAN+rVV10 (1.4% of their mean size), by 0.009 eV or less in HSE06-D3(BJ) and RPBE (under 1%), and by 0.031 eV in rev-vdW-DF2 (3%). In the 38 quickest of 64 cases that were repeated whole, r²SCAN+rVV10's values differed by a median 0.013 eV (1%). But three of those searches ended with another path or site, and had values up to fourfold, or 1.5 eV, apart. RPBE has no dispersion term, so can put a state that dispersion binds, as it does a large adsorbed molecule, far too high. The methods' agreement is therefore also counted without it."], "members": [{"member": "Al (monomer)", "note": "It lies at whichever site of one amorphous patch its own search chose, so a difference from another member can be that of their sites.", "r²SCAN+rVV10": -2.53, "HSE06-D3(BJ)": -2.44, "rev-vdW-DF2": -2.09, "RPBE": -1.04}, {"member": "Ga", "note": "It lies at whichever site of one amorphous patch its own search chose, so a difference from another member can be that of their sites.", "r²SCAN+rVV10": -1.74, "HSE06-D3(BJ)": -1.67, "rev-vdW-DF2": -1.36, "RPBE": -0.36}], "agreement": {"margin": 0.03, "all methods but RPBE": {"on_each_member's_sign": {"agree": 2, "disagree": 0}, "on_each_pair's_order": {"agree": 1, "disagree": 0}}, "all methods": {"on_each_member's_sign": {"agree": 2, "disagree": 0}, "on_each_pair's_order": {"agree": 1, "disagree": 0}}, "HSE06-D3(BJ) against r²SCAN+rVV10": {"on_each_member's_sign": {"agree": 2, "disagree": 0}, "on_each_pair's_order": {"agree": 1, "disagree": 0}, "mean_difference": 0.08, "mean_absolute_difference_as_percent_of_the_mean_size": 3.7, "mean_absolute_difference_in_changes_between_members_as_percent_of_their_mean_size": 2.5}, "rev-vdW-DF2 against r²SCAN+rVV10": {"on_each_member's_sign": {"agree": 2, "disagree": 0}, "on_each_pair's_order": {"agree": 1, "disagree": 0}, "mean_difference": 0.41, "mean_absolute_difference_as_percent_of_the_mean_size": 19.2, "mean_absolute_difference_in_changes_between_members_as_percent_of_their_mean_size": 7.6}, "RPBE against r²SCAN+rVV10": {"on_each_member's_sign": {"agree": 2, "disagree": 0}, "on_each_pair's_order": {"agree": 1, "disagree": 0}, "mean_difference": 1.43, "mean_absolute_difference_as_percent_of_the_mean_size": 67.2, "mean_absolute_difference_in_changes_between_members_as_percent_of_their_mean_size": 13.9}}}, {"quantity": "the reaction energy, in eV", "methods_and_checks": ["Plane-wave PAW DFT on slabs in VASP 6.6.1, with no zero-point terms. A learned potential proposed the structures, r²SCAN+rVV10 converged them, and any other method is a single point on those. This sort of step missed our check against measurements. Against 2 measured activation energies of water's and methanol's sticking on Si(001), with zero-point terms added, r²SCAN+rVV10 was off by 0.45 eV on average (123% of their mean size), and too low in each. On the same structures the error was 0.27 eV (74%) in HSE06-D3(BJ), 0.33 eV (92%) in rev-vdW-DF2, 0.15 eV (40%) in RPBE. An apparent activation energy of sticking is only a rough measure of the saddle's energy from the gas. No precursor was checked. These checks, and any counts of repeated searches, are from calculations in our DFT code, another code. On our DFT code's structures for 81 cases, VASP's barriers and energies differed from that code's by a mean 0.016 eV in r²SCAN+rVV10 (1.4% of their mean size), by 0.009 eV or less in HSE06-D3(BJ) and RPBE (under 1%), and by 0.031 eV in rev-vdW-DF2 (3%). In the 38 quickest of 64 cases that were repeated whole, r²SCAN+rVV10's values differed by a median 0.013 eV (1%). But three of those searches ended with another path or site, and had values up to fourfold, or 1.5 eV, apart. RPBE has no dispersion term, so can put a state that dispersion binds, as it does a large adsorbed molecule, far too high. The methods' agreement is therefore also counted without it."], "members": [{"member": "Al (monomer)", "note": "It lies at whichever site of one amorphous patch its own search chose, so a difference from another member can be that of their sites.", "r²SCAN+rVV10": -4.03, "HSE06-D3(BJ)": -4.03, "rev-vdW-DF2": -3.56, "RPBE": -2.43}, {"member": "Ga", "note": "It lies at whichever site of one amorphous patch its own search chose, so a difference from another member can be that of their sites.", "r²SCAN+rVV10": -2.91, "HSE06-D3(BJ)": -2.92, "rev-vdW-DF2": -2.51, "RPBE": -1.4}], "agreement": {"margin": 0.03, "all methods but RPBE": {"on_each_member's_sign": {"agree": 2, "disagree": 0}, "on_each_pair's_order": {"agree": 1, "disagree": 0}}, "all methods": {"on_each_member's_sign": {"agree": 2, "disagree": 0}, "on_each_pair's_order": {"agree": 1, "disagree": 0}}, "HSE06-D3(BJ) against r²SCAN+rVV10": {"on_each_member's_sign": {"agree": 2, "disagree": 0}, "on_each_pair's_order": {"agree": 1, "disagree": 0}, "mean_difference": -0.005, "mean_absolute_difference_as_percent_of_the_mean_size": 0.1, "mean_absolute_difference_in_changes_between_members_as_percent_of_their_mean_size": 0.9}, "rev-vdW-DF2 against r²SCAN+rVV10": {"on_each_member's_sign": {"agree": 2, "disagree": 0}, "on_each_pair's_order": {"agree": 1, "disagree": 0}, "mean_difference": 0.435, "mean_absolute_difference_as_percent_of_the_mean_size": 12.5, "mean_absolute_difference_in_changes_between_members_as_percent_of_their_mean_size": 6.2}, "RPBE against r²SCAN+rVV10": {"on_each_member's_sign": {"agree": 2, "disagree": 0}, "on_each_pair's_order": {"agree": 1, "disagree": 0}, "mean_difference": 1.56, "mean_absolute_difference_as_percent_of_the_mean_size": 44.8, "mean_absolute_difference_in_changes_between_members_as_percent_of_their_mean_size": 8.0}}}]}